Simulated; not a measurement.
{"series": "Knocking Ga off a rearranged form of bare β-Ga₂O₃(010), from atom 68", "what_changes": "the kick's angle from the normal, at one azimuth", "about": "These values are gathered from the members' own records, and the series may have further members that aren't given here. A pair of members is compared in the methods that have both. The methods disagree on it if two put it in opposite orders, each by more than any stated margin, and it's otherwise too close to tell if one is within that margin. Signs are counted likewise. A percentage is null where the mean size is within the margin. Agreement between methods doesn't show that they're right.", "quantities": [{"quantity": "the least kick that takes it off, in eV", "methods_and_checks": ["Molecular dynamics in r²SCAN in VASP, on few k-points, with each threshold found to within 3%. Where surfaces are compared, each has one site, chosen for its few bonds to the host, and beside a foreign atom if any is. It needn't be the easiest site. A group's atoms all get the same velocity, and the threshold for a recoil of just one of them could be quite different. A sample was searched again in other functionals. Three thresholds in r²SCAN were checked against electron-beam damage. A threshold's largest part is the energy to free an atom, which was checked by 24 elements' cohesive energies, without zero-point or spin–orbit terms. In r²SCAN those are a mean of 0.36 eV (6%) off, and the differences between elements 0.51 eV (25%), of which 94% have the right sign. The three thresholds meet the marks that were set beforehand, and those differences miss theirs, of 20%. Neither check has a surface of this sort, so it's unchecked."], "members": [{"member": "0°", "note": "Its own record lists doubts.", "r²SCAN": 13.9}, {"member": "25°", "note": "After a weaker kick it comes back while moving fast sideways, and might then bounce off.", "r²SCAN": 14.8}, {"member": "50°", "note": "It probably has to squeeze past another atom. After a weaker kick it comes back while moving fast sideways, and might then bounce off.", "r²SCAN": 20.3}]}, {"quantity": "the frozen removal energy, in eV", "methods_and_checks": ["In VASP, on few k-points. The energy to take the kicked atoms far away with every atom frozen, theirs and the slab's, as single points on the r²SCAN structure. The slab and the free atoms are each neutral, and each the lowest that a few starting spins led to. The other methods start from r²SCAN's electronic states, and only rVV10 has long-range dispersion. Nothing relaxes, so it's more than a desorption energy. It can't be measured."], "members": [{"member": "0°", "note": "Its own record lists doubts.", "r²SCAN": 11.19, "r²SCAN+rVV10": 11.38, "PBEsol": 11.76, "RPBE": 9.94, "HSE06": 11.26}, {"member": "25°", "r²SCAN": 11.19, "r²SCAN+rVV10": 11.38, "PBEsol": 11.76, "RPBE": 9.94, "HSE06": 11.26}, {"member": "50°", "r²SCAN": 11.19, "r²SCAN+rVV10": 11.38, "PBEsol": 11.76, "RPBE": 9.94, "HSE06": 11.26}], "agreement": {"margin": 0.1, "all methods": {"on_each_member's_sign": {"agree": 3, "disagree": 0}, "on_each_pair's_order": {"agree": 0, "disagree": 0, "too_close_to_tell": 3}}, "r²SCAN+rVV10 against r²SCAN": {"on_each_member's_sign": {"agree": 3, "disagree": 0}, "on_each_pair's_order": {"agree": 0, "disagree": 0, "too_close_to_tell": 3}, "mean_difference": 0.19, "mean_absolute_difference_as_percent_of_the_mean_size": 1.7, "mean_absolute_difference_in_changes_between_members_as_percent_of_their_mean_size": null}, "PBEsol against r²SCAN": {"on_each_member's_sign": {"agree": 3, "disagree": 0}, "on_each_pair's_order": {"agree": 0, "disagree": 0, "too_close_to_tell": 3}, "mean_difference": 0.57, "mean_absolute_difference_as_percent_of_the_mean_size": 5.1, "mean_absolute_difference_in_changes_between_members_as_percent_of_their_mean_size": null}, "RPBE against r²SCAN": {"on_each_member's_sign": {"agree": 3, "disagree": 0}, "on_each_pair's_order": {"agree": 0, "disagree": 0, "too_close_to_tell": 3}, "mean_difference": -1.25, "mean_absolute_difference_as_percent_of_the_mean_size": 11.2, "mean_absolute_difference_in_changes_between_members_as_percent_of_their_mean_size": null}, "HSE06 against r²SCAN": {"on_each_member's_sign": {"agree": 3, "disagree": 0}, "on_each_pair's_order": {"agree": 0, "disagree": 0, "too_close_to_tell": 3}, "mean_difference": 0.07, "mean_absolute_difference_as_percent_of_the_mean_size": 0.6, "mean_absolute_difference_in_changes_between_members_as_percent_of_their_mean_size": null}}}]}